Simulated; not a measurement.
{"material": "amorphous SiO₂/largely crystalline HfO₂ with an oxide layer of 50% Ce and 50% Sc", "family": "dipole layers between amorphous silica and largely crystalline hafnia", "design": {"dopant": "Sc", "codopant": "Ce", "share": 50}, "added_cations_1e14_per_cm2": {"Ce": 3.63, "Sc": 3.63}, "method": "Learned potentials made this structure. NEP89 quenched the two films, and PET-MAD relaxed them, and then, with every mass set to 25 u, melted the middle of the stack at 5000 K, held it at 3200 K for 4.5 ps, cooled it to 1400 K in 9 ps and then to 100 K, and relaxed it. r²SCAN at 500 eV (PAW, Γ point, dipole correction) then relaxed it for up to 12 steps, towards 0.12 eV/Å. Atoms tagged 0 stayed where the potentials put them, and those tagged 2 moved as one body. The undoped stacks' and crystalline oxides' values were calculated beforehand in the DFT code, with the same PAW files. A threshold shift is the vacuum step of a blank, which is the same stack with a layer of HfO₂, less this stack's.", "check_against_measurements": "This method missed its check: for six elements, differences between mean shifts were 0.32 V off, where 0.25 was allowed and predicting no change gives 0.44. That supports a large change's direction, and not its size. The other quantities are unchecked. No measured shift was compared for Ce. Measured with Sc alone, in other stacks: −0.05 V for a whole film of its oxide, with fixed charge taken out (Adachi et al., ECS Transactions 11(4), 157, 2007).", "limits": "There is no silicon channel, gate metal or fixed charge, and the layer was put at the interface by hand. The potentials have no explicit long-range electrostatics. PET-MAD's energies favour large dipoles more than r²SCAN's do, so it probably exaggerates differences between layers. The slab's free faces can set its gap. The melt's height is fixed by an assumed volume for each oxide, which the added thickness mostly repeats.", "note": "This is one small glass. Its step scatters from glass to glass by 0.6 to 1.2 V, depending on the layer, so only the mean of many is a prediction. A state's shares are as the DFT code divides it among the atoms, and another division would give other shares.", "zero_of_the_shifts": "The blank only adds HfO₂ to HfO₂, which should shift nothing, yet its vacuum step lies 0.26 ± 0.05 V from that of the stack with no layer, for an unknown cause. So the zero of these shifts is unsure by about that much, and those from the blank were mostly more negative than the measured ones.", "threshold_shift_of_all_cells_V": {"mean": -0.417, "standard_error": 0.062, "cells": 126, "mean_from_the_stack_with_no_layer": -0.152}, "r2SCAN": {"vacuum_step_hafnia_less_silica_eV": 0.006, "slab_gap_eV": 0.617, "highest_filled_state_shares": {"Si": 0.0, "O": 0.96, "Hf": 0.04, "Sc": 0.0, "Ce": 0.0}, "lowest_empty_state_shares": {"Si": 0.0, "O": 0.04, "Hf": 0.0, "Sc": 0.0, "Ce": 0.96}, "threshold_shift_V": -1.41, "largest_force_left_eV_per_angstrom": 0.188, "dopants": {"Ce": {"effective_coordination_number": 5.23, "oxygen_bond_angstrom": 2.253, "share_of_its_oxygens_on_Si": 0.33, "share_of_its_oxygens_on_Hf": 0.5}, "Sc": {"effective_coordination_number": 4.69, "oxygen_bond_angstrom": 2.067, "share_of_its_oxygens_on_Si": 0.33, "share_of_its_oxygens_on_Hf": 0.53}}, "Si_O_Si_bridges": 44, "oxygens_on_one_Si": 8, "O_O_bonds": 0}, "structure_from_the_learned_potentials": {"cell_angstrom": [10.5, 10.5, 29.0], "elements": "Si O Si O O Si Si O Si O O O O Si O Si O O O O Si O Si O O Si Si Si O O O O Si O O Si O O O Si O O O Si O Si O O O O O O O Si Si O O O O O O O Si Si Si O Si O O Si O O O Hf O O O Hf Hf O Hf O O O O O O O O O O Hf O O O Hf O O O Hf O O O O O Hf O O O Hf O Hf O Hf Hf O Hf O O O O O Hf Hf O Hf Hf O O O Hf O Hf Hf O O Hf O O O Hf O Hf Hf O O O Sc Ce Sc Ce O O Ce O Ce O O O Sc O O Sc O O O", "tags": "0000110001101111111110100001111010101101010011010100110011100000000011001221112122121221222111111121221122212212212212111222111122122112212221111111111111111111111111", "positions_angstrom": [[4.75, 7.036, 8.632], [2.42, 5.132, 5.886], [0.911, 1.338, 6.151], [9.968, 1.146, 5.382], [8.114, 2.222, 11.81], [7.268, 5.598, 9.251], [4.015, 5.354, 6.264], [6.361, 6.863, 8.842], [9.177, 10.267, 5.815], [9.98, 7.675, 9.493], [5.795, 0.571, 11.828], [8.077, 5.046, 7.985], [3.72, 9.536, 11.297], [4.316, 0.48, 11.06], [6.084, 4.584, 9.72], [2.292, 8.767, 11.406], [3.389, 4.31, 10.111], [0.156, 1.885, 11.87], [4.548, 0.793, 9.478], [1.811, 8.751, 9.842], [1.932, 4.705, 9.396], [4.184, 5.686, 7.873], [4.454, 7.101, 11.771], [8.884, 2.545, 8.097], [4.571, 6.675, 5.476], [6.017, 2.934, 6.239], [1.333, 4.062, 6.48], [6.642, 1.89, 11.279], [1.319, 9.456, 12.452], [4.9, 1.737, 16.513], [3.454, 9.356, 15.153], [9.097, 10.41, 7.455], [2.867, 2.297, 13.053], [2.568, 8.235, 5.495], [5.493, 7.919, 12.619], [8.727, 3.839, 7.124], [10.286, 6.857, 11.987], [6.964, 1.468, 9.746], [7.56, 3.459, 6.034], [9.171, 7.172, 10.827], [10.188, 4.301, 6.487], [5.54, 3.086, 11.562], [1.618, 2.688, 5.645], [0.97, 7.788, 8.848], [1.679, 6.283, 9.048], [9.312, 1.053, 11.484], [4.386, 8.223, 7.572], [6.684, 10.364, 14.594], [6.209, 0.022, 7.491], [9.592, 0.751, 9.895], [0.701, 8.116, 7.313], [10.209, 9.089, 5.295], [0.76, 4.168, 10.424], [0.498, 3.454, 11.867], [6.171, 10.5, 5.861], [0.667, 1.459, 7.751], [8.361, 5.793, 10.41], [2.205, 1.397, 14.219], [4.266, 7.187, 10.141], [5.818, 1.536, 5.4], [7.659, 10.104, 5.285], [1.819, 3.884, 8.001], [4.148, 8.184, 5.949], [5.887, 1.155, 8.601], [1.2, 8.951, 6.009], [4.926, 4.071, 5.847], [9.696, 1.158, 8.341], [5.078, 9.391, 5.36], [1.929, 3.572, 12.63], [4.878, 4.361, 10.742], [1.77, 10.483, 6.021], [5.759, 2.565, 7.81], [6.462, 10.228, 17.298], [4.317, 2.593, 23.291], [0.316, 9.596, 21.702], [4.152, 5.479, 19.024], [1.646, 0.594, 19.946], [5.171, 1.109, 18.521], [6.983, 7.843, 22.188], [6.687, 0.567, 19.805], [4.319, 6.091, 23.289], [3.174, 0.843, 23.712], [2.088, 1.991, 17.478], [5.616, 7.841, 23.66], [9.8, 5.735, 18.729], [0.319, 6.095, 21.702], [5.567, 9.595, 21.704], [3.945, 10.064, 18.363], [0.364, 4.342, 23.657], [8.093, 2.593, 21.899], [8.095, 6.093, 21.897], [0.068, 1.357, 16.97], [8.181, 8.291, 17.163], [9.627, 5.557, 15.452], [2.705, 7.598, 17.631], [2.28, 6.084, 19.066], [2.548, 5.4, 14.71], [7.31, 5.477, 14.25], [8.423, 4.343, 23.71], [7.947, 6.061, 19.232], [5.564, 2.594, 21.703], [3.175, 7.844, 23.711], [7.281, 5.589, 17.408], [7.441, 7.898, 19.857], [0.314, 2.592, 21.699], [9.568, 2.592, 23.287], [3.172, 4.344, 23.715], [3.273, 1.53, 11.695], [5.614, 4.342, 23.66], [9.571, 9.592, 23.29], [10.379, 2.802, 18.455], [9.568, 6.092, 23.287], [0.367, 0.844, 23.659], [8.641, 3.959, 14.472], [1.732, 4.343, 22.186], [2.845, 9.594, 21.9], [8.199, 9.91, 15.827], [5.567, 6.092, 21.703], [1.133, 10.089, 17.112], [0.526, 3.1, 15.767], [8.53, 3.308, 16.412], [8.425, 0.845, 23.714], [4.319, 9.593, 23.289], [6.982, 0.843, 22.189], [6.986, 4.564, 20.106], [7.692, 9.654, 18.824], [10.171, 4.487, 17.2], [9.02, 0.253, 17.8], [2.842, 2.594, 21.901], [2.846, 6.092, 21.9], [1.687, 2.5, 19.411], [5.615, 0.845, 23.661], [1.731, 0.842, 22.185], [2.151, 9.464, 18.729], [1.822, 7.853, 19.969], [8.094, 9.593, 21.906], [1.733, 7.843, 22.186], [5.666, 7.634, 15.778], [8.424, 7.84, 23.714], [0.366, 7.844, 23.658], [6.981, 4.343, 22.186], [3.819, 2.393, 19.412], [7.488, 6.864, 15.792], [5.05, 3.957, 19.84], [8.018, 8.138, 11.311], [9.831, 0.447, 15.259], [9.958, 4.2, 12.88], [7.294, 9.086, 12.822], [0.804, 6.154, 13.682], [6.412, 3.423, 16.56], [3.569, 7.163, 15.779], [8.31, 8.323, 14.545], [4.922, 4.609, 15.807], [1.347, 9.869, 14.59], [1.853, 4.373, 20.092], [2.804, 3.384, 15.936], [6.85, 3.024, 14.47], [1.68, 4.952, 17.416], [2.823, 7.331, 12.126], [5.52, 4.364, 13.889], [8.848, 10.371, 12.403], [4.053, 2.999, 13.868], [5.092, 10.357, 15.717], [6.057, 3.006, 18.441], [1.332, 7.761, 14.948], [4.808, 5.456, 11.999]]}, "structure_after_r2SCAN": {"cell_angstrom": [10.5, 10.5, 29.0], "elements": "Si O Si O O Si Si O Si O O O O Si O Si O O O O Si O Si O O Si Si Si O O O O Si O O Si O O O Si O O O Si O Si O O O O O O O Si Si O O O O O O O Si Si Si O Si O O Si O O O Hf O O O Hf Hf O Hf O O O O O O O O O O Hf O O O Hf O O O Hf O O O O O Hf O O O Hf O Hf O Hf Hf O Hf O O O O O Hf Hf O Hf Hf O O O Hf O Hf Hf O O Hf O O O Hf O Hf Hf O O O Sc Ce Sc Ce O O Ce O Ce O O O Sc O O Sc O O O", "tags": "0000110001101111111110100001111010101101010011010100110011100000000011001221112122121221222111111121221122212212212212111222111122122112212221111111111111111111111111", "positions_angstrom": [[4.75, 7.036, 8.632], [2.42, 5.132, 5.886], [0.911, 1.338, 6.151], [9.968, 1.146, 5.382], [8.12, 2.336, 11.705], [7.289, 5.616, 9.253], [4.015, 5.354, 6.264], [6.361, 6.863, 8.842], [9.177, 10.267, 5.815], [9.975, 7.671, 9.48], [5.816, 0.583, 11.816], [8.077, 5.046, 7.985], [3.704, 9.601, 11.286], [4.32, 0.543, 11.074], [6.115, 4.587, 9.687], [2.264, 8.854, 11.376], [3.398, 4.326, 10.066], [0.159, 1.954, 11.876], [4.54, 0.843, 9.486], [1.784, 8.796, 9.818], [1.952, 4.725, 9.372], [4.184, 5.686, 7.873], [4.428, 7.151, 11.734], [8.884, 2.545, 8.097], [4.571, 6.675, 5.476], [6.017, 2.934, 6.239], [1.333, 4.062, 6.48], [6.652, 1.906, 11.235], [1.315, 9.553, 12.437], [5.032, 1.914, 16.396], [3.593, 9.423, 15.107], [9.097, 10.41, 7.455], [2.944, 2.425, 13.087], [2.568, 8.235, 5.495], [5.45, 7.919, 12.65], [8.727, 3.839, 7.124], [10.358, 6.933, 11.964], [6.994, 1.399, 9.725], [7.56, 3.459, 6.034], [9.191, 7.216, 10.846], [10.188, 4.301, 6.487], [5.484, 3.035, 11.415], [1.618, 2.688, 5.645], [0.97, 7.788, 8.848], [1.702, 6.304, 9.038], [9.306, 1.149, 11.458], [4.386, 8.223, 7.572], [6.678, 10.57, 14.576], [6.209, 0.022, 7.491], [9.633, 0.778, 9.897], [0.701, 8.116, 7.313], [10.209, 9.089, 5.295], [0.793, 4.19, 10.395], [0.525, 3.512, 11.844], [6.171, 10.5, 5.861], [0.667, 1.459, 7.751], [8.359, 5.84, 10.431], [2.32, 1.548, 14.292], [4.256, 7.275, 10.115], [5.818, 1.536, 5.4], [7.659, 10.104, 5.285], [1.819, 3.884, 8.001], [4.148, 8.184, 5.949], [5.887, 1.155, 8.601], [1.2, 8.951, 6.009], [4.926, 4.071, 5.847], [9.696, 1.158, 8.341], [5.078, 9.391, 5.36], [1.936, 3.655, 12.649], [4.889, 4.356, 10.676], [1.77, 10.483, 6.021], [5.759, 2.565, 7.81], [6.695, 10.606, 17.265], [4.394, 3.028, 22.987], [0.394, 10.031, 21.399], [4.12, 5.924, 18.441], [1.781, 1.032, 19.692], [5.313, 1.543, 18.469], [7.06, 8.278, 21.884], [6.902, 1.037, 19.654], [4.397, 6.526, 22.986], [3.251, 1.278, 23.409], [2.149, 2.343, 17.276], [5.693, 8.276, 23.356], [10.466, 6.242, 18.593], [0.396, 6.53, 21.398], [5.645, 10.03, 21.4], [4.12, 10.46, 18.078], [0.441, 4.778, 23.353], [8.17, 3.028, 21.595], [8.173, 6.528, 21.593], [0.166, 1.836, 16.652], [8.479, 8.77, 17.035], [9.718, 5.917, 15.119], [2.642, 8.092, 17.419], [2.09, 6.544, 18.771], [3.136, 5.724, 14.378], [7.236, 5.872, 14.296], [8.501, 4.778, 23.406], [8.566, 6.474, 19.357], [5.642, 3.029, 21.4], [3.253, 8.279, 23.408], [8.24, 5.98, 17.399], [7.771, 8.263, 19.615], [0.391, 3.027, 21.396], [9.646, 3.027, 22.983], [3.25, 4.778, 23.411], [3.294, 1.583, 11.759], [5.692, 4.777, 23.356], [9.649, 10.027, 22.987], [10.503, 3.326, 18.166], [9.645, 6.527, 22.984], [0.444, 1.279, 23.356], [8.585, 4.354, 14.215], [1.809, 4.778, 21.883], [2.923, 10.029, 21.596], [8.331, 10.272, 15.669], [5.645, 6.527, 21.399], [1.242, 10.496, 16.872], [0.709, 3.592, 15.522], [8.668, 3.536, 16.05], [8.503, 1.28, 23.411], [4.396, 10.028, 22.985], [7.059, 1.278, 21.885], [7.134, 5.127, 19.776], [7.979, 10.124, 18.71], [10.223, 4.973, 16.935], [9.199, 0.769, 17.6], [2.92, 3.029, 21.598], [2.923, 6.527, 21.596], [1.782, 2.943, 19.192], [5.693, 1.28, 23.358], [1.809, 1.277, 21.881], [2.294, 9.912, 18.496], [1.865, 8.33, 19.722], [8.171, 10.028, 21.603], [1.811, 8.278, 21.882], [5.87, 7.885, 16.001], [8.502, 8.275, 23.41], [0.443, 8.279, 23.355], [7.058, 4.778, 21.882], [3.936, 2.941, 19.095], [7.763, 7.216, 15.811], [5.17, 4.591, 19.378], [8.046, 8.186, 11.35], [9.988, 0.744, 15.032], [9.989, 4.359, 12.746], [7.256, 9.22, 12.786], [1.034, 6.242, 13.59], [6.492, 3.323, 16.21], [3.774, 7.277, 15.863], [8.384, 8.616, 14.461], [5.059, 4.739, 15.868], [1.489, 9.98, 14.599], [2.024, 4.812, 19.808], [2.957, 3.726, 15.84], [6.822, 3.41, 14.127], [1.816, 5.474, 16.935], [2.791, 7.394, 12.05], [5.426, 4.836, 13.88], [8.778, 10.496, 12.377], [4.126, 3.23, 13.809], [5.176, 10.414, 15.85], [6.233, 3.402, 18.169], [1.46, 7.808, 14.844], [4.812, 5.503, 11.882]]}, "run_times": ["melt and quench of 2 cells with the learned potential PET-MAD, 64 runs (166 atoms): 2,159 to 4,455 s each on 4 vCPUs (AMD EPYC, Intel Xeon).", "r²SCAN relaxation, 127 runs (166 atoms): 387 to 5,953 s each on 16 vCPUs (AMD EPYC, Intel Xeon).", "HSE06 single point, 4 runs (166 atoms): 468 to 1,099 s each on 16 vCPUs (AMD EPYC, Intel Xeon)."]}